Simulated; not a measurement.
{"formula": "LaNiCuGe2", "space_group": "P4/nmm", "property": "electric field gradients and quadrupole couplings", "method": {"name": "r²SCAN", "program": "our DFT code", "known_error": "In our tests on 74 crystals, 83 quadrupole couplings of various elements lay typically 10% from the measured ones, and within 25% four times in five, though small ones can be far off."}, "notes": ["The gradients are for atoms at rest. Vzz is the tensor's principal value of largest size. A coupling is the size of eQVzz/h, for the isotope's tabulated quadrupole moment Q (Stone, IAEA, INDC(NDS)-0833, 2021). A site's number counts its element's sites in the structure's order.", "The gradient at Ni is less sure than the known error says. In our repeats of gradients over 0.3 × 10²¹ V/m² that passed our other checks, our DFT code's and VASP's sizes differed by over a quarter at 17 of 48 sites of Ni and 12 of 44 of Ir, against 4% of all others."], "caution": "Some of these results are doubtful; see the notes after them.", "values": {"sites": {"La": {"Vzz_1e21_V_per_m2": 5.21, "asymmetry": 0.0, "isotope": "139La", "quadrupole_coupling_size_MHz": 25.9, "highest_NQR_line_MHz": 5.56}, "Ni": {"Vzz_1e21_V_per_m2": -2.1, "asymmetry": 0.0, "isotope": "61Ni", "quadrupole_coupling_size_MHz": 8.23, "highest_NQR_line_MHz": 4.12}, "Cu": {"Vzz_1e21_V_per_m2": -1.02, "asymmetry": 0.0, "Vzz_axis": "along c", "isotope": "63Cu", "quadrupole_coupling_size_MHz": 5.44, "highest_NQR_line_MHz": 2.72}, "Ge1": {"Vzz_1e21_V_per_m2": -9.97, "asymmetry": 0.0, "isotope": "73Ge", "quadrupole_coupling_size_MHz": 47.2, "highest_NQR_line_MHz": 7.87}, "Ge2": {"Vzz_1e21_V_per_m2": 1.74, "asymmetry": 0.0, "isotope": "73Ge", "quadrupole_coupling_size_MHz": 8.23, "highest_NQR_line_MHz": 1.37}}}, "structure": {"origin_choice": 2, "cell": {"a": 4.217, "c": 9.851}, "sites": [["La", "2c", 0.25, 0.25, 0.2516], ["Ni", "2c", 0.25, 0.25, 0.6178], ["Cu", "2a", 0.75, 0.25, 0], ["Ge", "2b", 0.75, 0.25, 0.5], ["Ge", "2c", 0.25, 0.25, 0.8631]], "relaxed_in": "r²SCAN", "starting_structure": "a calculated one from the Open Quantum Materials Database"}, "ground_state": {"method": "r²SCAN", "program": "our DFT code", "energy_above_hull_meV_per_atom": 0, "magnetic_order": "none"}, "notes_on_the_results": {"notes": ["By Löwdin's projections, Cu's d orbitals hold 9.69 electrons, and dxy + dx²−y² − (dxz + dyz)/2 − dz² is +0.02, with z along the axis of Vzz. These counts move charge from anions to cations, so they compare only between sites with like neighbours, and to about 0.03 electron. A positive imbalance makes Vzz more positive, but uneven p orbitals, which aren't counted, often outweigh it.", "At La, Ni, Ge1 and Ge2, a coarser mesh of k-points may change the gradient by up to a quarter, or by 0.04 × 10²¹ V/m² where it is small."]}, "run_times": {"this_property": ["Our DFT code, r²SCAN single point with electric field gradients, 2 runs (10 atoms): 13 s (1,152 k-points) and 22 s (2,250 k-points) on 16 vCPUs (AMD EPYC).", "Our DFT code, r²SCAN single point (10 atoms, 486 k-points): 32 s on 4 vCPUs (AMD EPYC).", "Together these used 11 vCPU-minutes."]}}